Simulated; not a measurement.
{"formula": "Mg2MnNbN4", "space_group": "P2/m", "property": "optical response and colour of a metal", "method": {"name": "r²SCAN", "program": "dft", "known_error": "In our tests on 21 metals, its reflectance near 633 nm missed the measured one by 4 percentage points in the median, but by 19 to 28 in copper, TiN and AuAl₂, and in an earlier test by 38 in VN."}, "notes": ["The spectrum is that of independent particles, without local fields or spin–orbit coupling. The free electrons' damping isn't calculated, but taken as 0.1 eV. The transitions between bands are smeared by 0.1 eV, and their lifetimes, which would smooth peaks and dips, are left out.", "A reflectance is a flat surface's at normal incidence, and the colour is that of its mirror reflection in daylight. They and ε are means over polarisations. The film is free-standing and has that mean ε, and the sunlight is AM1.5G. The sphere is far smaller than the wavelength, and a value for a range is a mean over photon energy.", "These are the figures of the magnetic order that is given, and can change much with that order. The plasma energy and colour can be far off if the moments are false.", "The lowest plasmon is taken as the first energy at which ε₁ rises through zero with an ε₂ under 2, or under 5 if that zero is sharp. The strongest peak of energy loss can lie far higher.", "The remaining notes are on the crystal's structure and ground state.", "r²SCAN can give a metal moments that are too large, or that the real one lacks, and can choose the wrong order."], "caution": "The crystal's structure or ground state is in some doubt; see the notes after the results.", "values": {"unscreened_plasma_energy_of_free_electrons_eV": 2.75, "least_unscreened_plasma_energy_over_polarisations_eV": 1.99, "polarisation_of_plasmon_and_onset": "in the direction in which the crystal conducts best", "lowest_plasmon_eV": 1.0, "interband_onset_eV": null, "width_of_clear_window_above_plasmon_eV": 0.0, "reflectance_percent": {"450 nm": 35, "550 nm": 30, "633 nm": 27, "650 nm": 27}, "permittivity_at_633_nm": {"ε1": 8.5, "ε2": 4.1}, "interband_ε2": {"0.5 eV": 1.8, "0.75 eV": 2.2, "1 eV": 3.4, "1.25 eV": 4.9, "1.5 eV": 3.4, "2 eV": 4.0, "3 eV": 9.6, "5 eV": 6.3}, "colour_CIELAB": {"L*": 62, "a*": -2, "b*": -7, "C*": 7}, "sunlight_absorbed_by_an_opaque_piece_percent": 69, "daylight_through_a_10_nm_film_percent": 54, "width_of_hyperbolic_range_eV": 0.24, "absorption_of_a_small_sphere_in_water_um2_per_um3": {"400 to 700 nm": 8.6, "700 to 1350 nm": 5.1}, "mean_interband_ε2_from_800_to_2500_nm": 3.3}, "structure": {"cell": {"a": 5.2, "b": 3.087, "c": 5.283, "beta": 107.89}, "sites": [["Mg", "1a", 0, 0, 0], ["Mg", "1e", 0.5, 0.5, 0], ["Mn", "1f", 0, 0.5, 0.5], ["Nb", "1g", 0.5, 0, 0.5], ["N", "2m", 0.2506, 0, 0.7383], ["N", "2n", 0.2495, 0.5, 0.2703]], "relaxed_in": "r²SCAN", "starting_structure": "a calculated one from the Alexandria database"}, "ground_state": {"method": "r²SCAN", "program": "dft", "energy_above_hull_meV_per_atom": 69, "magnetic_order": "ferromagnetic", "kind_of_order_is_decided_in_this_method": false}, "notes_on_the_results": {"notes": ["The free electrons' plasma energy is 2.75 eV (3.2 along b, 2.9 perpendicular to the bc plane and 2.0 along c). The plasmon is given for light polarised in the direction in which the crystal conducts best. With the transitions between bands, the lowest plasmon lies at 1.00 eV, where that polarisation's ε₁ rises through zero and ε₂, with the free electrons' part, is 2.2. With such a loss a zero counts only if its width is under a fifth of its energy, and this one's width is 0.19 eV, which depends on the assumed damping.", "Up to 8 eV, the mean ε₂ of the transitions between bands has local peaks of 5.0 at 1.2 eV, 9.9 at 2.9 eV and 7.0 at 7.0 eV. For light polarised in the direction in which the crystal conducts best, the ε₂ of the transitions between bands is already over 1 at 0.3 eV, the lowest energy that is looked at, so no onset is given. It is over 1 at the plasmon, so no clear window, in which it would stay under 1, opens there.", "At 633 nm, depending on the polarisation, the reflectance runs from 24 to 30%, a contrast of 7 points by the unrounded values.", "Between 0.5 and 5 eV, a small sphere of it in water absorbs with its most prominent peak at 0.88 eV, where its cross-section for each volume is 15 μm² per μm³ and ε is −3.3 + 2.7i for the polarisation that absorbs most. By 5 eV that cross-section has risen further, to 29. The sphere's plasmon needs ε₁ near −3.5 and a small ε₂.", "From 0.66 eV to 0.90 eV the crystal is hyperbolic: ε₁ is negative for one polarisation and positive for another, and in both larger in size than ε₂. The loss matters least at 0.83 eV, where ε is −5.0 + 3.0i along b and 8.9 + 5.3i at 34° from a. Its lower end is set by the positive ε₁, and just beyond it ε is 3.7 + 3.9i at 28° from c. Its upper end is set by the negative ε₁, and just beyond it ε is −2.3 + 2.5i along b.", "The remaining notes are on the crystal's structure and ground state.", "The magnetic order is undecided, since the lowest states are too close to rank with confidence.", "Without a U, r²SCAN may turn an insulating nitride with moments into a metal: in our tests HSE06 opened a gap of over 0.3 eV in 12 of 40 such metals."]}, "run_times": {"this_property": ["r²SCAN single point with independent-particle optics (8 atoms, 1,024 k-points, 75 bands, k·p interpolation between the k-points, spin-polarised): 55 s on 16 vCPUs (AMD EPYC)."]}}